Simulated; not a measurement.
{"step": "CHC(C)CC* → CCCC* + CH*", "face": "RuAl(110)", "about": "Part of a network of reactions for the thermal atomic layer deposition of RuAl on itself. The slab was cut from the crystal at rev-vdW-DF2's lattice (a = 2.993 Å), and is 6.3 Å thick, with its lowest 50% of atoms held and Al and Ru outermost. In rev-vdW-DF2 its surface energy is 42% above that of the lowest face that was tried, (100), at chemical potentials midway between those of the film's equilibria with its two neighbouring solids. In rev-vdW-DF2's tests of this slab with Cl, CO and an adatom, a finer k-mesh than the energies' moved an energy of adsorption by up to 0.007 eV (0.4%), a wider cell (where the site was the same) by 0.01 eV (0.6%), and more held layers by 0.05 eV (2.7%), where the percentages are of those energies' mean size. The clean slab has no moment in rev-vdW-DF2, but r²SCAN+rVV10 has a magnetic state that is 1 meV an atom lower, which isn't used.", "method": "Plane-wave PAW DFT in our DFT code. rev-vdW-DF2 made the structures and vibrations, from starts that learned potentials proposed, and r²SCAN+rVV10, optB88-vdW and RPBE are single points on those structures. optB88-vdW is close kin to rev-vdW-DF2, so their agreement shows little, and RPBE has no dispersion, so it binds large fragments too weakly. A star marks what is adsorbed. Each fragment is alone in its cell on a clean face, where a film that grows is crowded and rough. Energies are electronic, with no zero-point energy unless they say so. The slab is Al32Ru32, with its lowest 32 atoms held, in a cell of 1.01 nm² by 22.5 Å, with a dipole correction. Its k-mesh is 2×2 shifted for structures and 3×3 for energies, which are extrapolated from a Gaussian smearing of 0.2 eV. Each energy had a search for lower electronic states. rev-vdW-DF2's also tested for a magnet, and the other methods have spin only where it found one. Wavenumbers are with the slab held still, so by the reduced mass the stretch of a bond to one of its atoms is too low, by up to about half where that atom is much the lighter. Reactants and products are each at their lowest found, and apart, from runs that aren't among those timed here. Atoms count as bonded within 1.22 times the sum of their covalent radii plus 0.1 Å, and hollows of different stacking aren't told apart.", "search": "The learned potential PET-MAD began 18 scans and 40 guesses with the bonds half made, and refined the lowest, which it also tried at 24 other places. Another learned potential climbed from 32 copies of the lowest tops. DFT tried 3 of the lowest paths, and a lower one may exist. Moves between sites and conformers are taken to be faster than the step. One calculator jumped between all these structures, which is the likely cause of any warning on its trajectory's energy.", "known_errors": ["Against 15 barriers of small molecules on Ru, Rh, Ir and NiAl, derived from measurements (three are those of functionals that match molecular beams, one of them RPBE), the mean absolute error was 0.41 eV (46% of the mean size) in rev-vdW-DF2, 0.50 (55%) in r²SCAN+rVV10, 0.35 (39%) in optB88-vdW and 0.16 (18%) in RPBE. On average rev-vdW-DF2 put the 7 from the gas 0.56 eV (77%) too low, the 5 splittings on the surface 0.29 eV (31%) too low and the 3 recombinations 0.28 eV (22%) too high. In rev-vdW-DF2, 29 differences between them of over 0.2 eV (0.87 on average) were 58% off, and 86% had the right sign. So rev-vdW-DF2 missed our pass mark (0.2 eV and 25%, with differences under 50% off and 85% right in sign). RPBE met it. Trends between faces are barely tested. No measured case had a halogen, a precursor or a large ligand, or was on Mo or a silicide.", "A random 162 steps were searched again on PET-MAD alone, about three times as hard and from another seed. In rev-vdW-DF2 its top was over 0.1 eV lower (about 14% of a typical barrier) in 24, and that much higher in 11. Only 10 of the lower ones were converged saddles that lead to the products, and those were at most 0.5 eV lower.", "As a test of the program alone, VASP made r²SCAN+rVV10 single points on the same structures for 1099 steps of smaller fragments without spin. Its barriers differed from our DFT code's by a mean 0.004 eV (0.6% of their mean size), and by at most 0.03."], "outcome": "The top is a saddle that was converged on DFT's forces, with a negative curvature along its mode. DFT relaxations from its two sides gave the structures before and after it. Those could stop at 0.05 eV/Å, so either may be a shelf and no true minimum.", "top_above_the_reactants_eV": {"rev-vdW-DF2": 0.38, "r²SCAN+rVV10": 0.36, "optB88-vdW": 0.37, "RPBE": 0.39, "range": "0.03 eV, 8% of their mean size (0.02 eV without RPBE)"}, "reaction_energy_eV": {"rev-vdW-DF2": -0.82, "r²SCAN+rVV10": -1.0, "optB88-vdW": -0.85, "RPBE": -0.81, "range": "0.19 eV, 22% of their mean size (0.18 eV without RPBE)", "signs": "agree"}, "rates": {"about": "By transition-state theory, at kT/h over the highest in free energy of the top and the two sides, with no tunnelling, diffusion or count of equivalent paths. Where two fragments meet, a constant is per site, and is to be multiplied by both coverages. The adsorbate's atoms vibrate harmonically on a rigid slab, with imaginary modes and those under 50 cm⁻¹ raised to that, which understates the entropy of what is loosely bound.", "°C": [200, 300, 400], "forward": {"rev-vdW-DF2_zero_point_change_to_the_top_eV": -0.06, "rev-vdW-DF2_prefactor_over_the_top_at_300_°C_per_s": "1.3e+13", "log10_rate_constant_per_s": {"rev-vdW-DF2": [9.7, 10.3, 10.8], "r²SCAN+rVV10": [9.8, 10.5, 10.9], "optB88-vdW": [9.8, 10.4, 10.9], "RPBE": [9.6, 10.2, 10.7], "range": [0.2, 0.3, 0.2], "range_without_RPBE": [0.1, 0.2, 0.1]}}, "backward": {"rev-vdW-DF2_zero_point_change_to_the_top_eV": -0.01, "rev-vdW-DF2_prefactor_over_the_top_at_300_°C_per_s": "3.5e+12", "log10_rate_constant_per_s": {"rev-vdW-DF2": [-0.2, 2.1, 3.6], "r²SCAN+rVV10": [-1.8, 0.7, 2.5], "optB88-vdW": [-0.4, 1.9, 3.5], "RPBE": [-0.1, 2.1, 3.6], "range": [1.7, 1.4, 1.1], "range_without_RPBE": [1.6, 1.4, 1.1]}}}, "in_rev-vdW-DF2": {"apart": {"CHC(C)CC*": "C to 1 Al and 2 Ru (×2); C to 2 Al and 1 Ru; C to 1 Al and 1 Ru; C to 2 Ru", "CH*": "C to 2 Al and 2 Ru", "CCCC*": "C to 1 Al and 2 Ru (×2); C to 1 Al and 1 Ru (×2)"}, "along_the_path": {"before": {"eV_against_the_top_on_the_structures_mesh": -0.38, "parting_C3–C5_Å": 1.51, "bonded": "C to 1 Al and 2 Ru (×2); C to 2 Al and 1 Ru; C to 1 Al and 1 Ru; C to 2 Ru"}, "top": {"eV_against_the_top_on_the_structures_mesh": 0.0, "parting_C3–C5_Å": 1.94, "bonded": "C to 1 Al and 2 Ru (×3); C to 2 Al and 1 Ru; C to 1 Al and 1 Ru"}, "after": {"eV_against_the_top_on_the_structures_mesh": -0.8, "parting_C3–C5_Å": 2.92, "bonded": "C to 1 Al and 2 Ru (×3); C to 1 Al and 1 Ru (×2)"}}, "at_the_top": {"bonds_to_the_slab_Å": {"C1–Ru(s)": [1.99, 2.11], "C1–Al(s)": [2.09], "C2–Ru(s)": [2.19], "C2–Al(s)": [2.21, 2.53], "C3–Ru(s)": [2.23], "C3–Al(s)": [2.52], "C4–Ru(s)": [2.0, 2.07], "C4–Al(s)": [2.17], "C5–Ru(s)": [1.98, 2.02], "C5–Al(s)": [2.54]}, "own_bonds_Å": {"C1–C2": 1.35, "C2–C3": 1.43, "C3–C4": 1.4, "C5–H6": 1.1}, "bader_charge_e": -2.35, "bader_charges_e": {"C1": -0.61, "C2": -0.47, "C3": -0.17, "C4": -0.68, "C5": -0.52, "H6": 0.1}, "work_function_eV": {"clean": 4.91, "with_it": 5.03}, "d_band_centre_of_the_bonded_atoms_when_clean_eV": -0.83, "largest_move_of_a_slab_atom_Å": 0.32, "wavenumbers_cm-1": "490i 208 300 344 376 388 465 491 493 515 573 590 649 802 921 1237 1439 3003", "structure_Å": "C1 0.00 0.00 1.30; C2 -1.26 -0.44 1.50; C3 -2.62 -0.02 1.68; C4 -3.81 -0.65 1.34; C5 -2.80 1.90 1.43; H6 -3.06 2.15 2.47; Al(s) -1.10 0.96 -0.20; Ru(s) 1.44 0.72 0.12; Ru(s) -0.18 -1.71 0.08; Al(s) -2.67 -1.80 -0.10; Ru(s) -3.75 0.92 -0.01; Ru(s) -5.18 -1.52 0.17; Ru(s) -2.00 3.21 0.13"}}, "run_times": ["a search for a fragment's poses with the learned potential PET-MAD (70 atoms): 428 s on 16 vCPUs (Intel Xeon).", "a search for a step's saddles with the learned potential PET-MAD (70 atoms): 424 s on 16 vCPUs (Intel Xeon).", "rev-vdW-DF2 search for a saddle and its ends in our DFT code, with the learned potential PET-MAD choosing the steps (70 atoms): 501 s on 16 vCPUs (AMD EPYC).", "rev-vdW-DF2 relaxation of a slab in our DFT code (64 atoms): 22 s on 16 vCPUs (AMD EPYC).", "rev-vdW-DF2 single point on a slab in our DFT code, with a search for lower electronic states, 3 runs (64 to 70 atoms): 40 to 566 s each on 16 vCPUs (AMD EPYC, Intel Xeon).", "r²SCAN+rVV10 single point on a slab in our DFT code, with a search for lower electronic states, 2 runs (64 to 70 atoms): 60 to 82 s each on 16 vCPUs (AMD EPYC).", "optB88-vdW single point on a slab in our DFT code, with a search for lower electronic states, 2 runs (64 to 70 atoms): 32 to 61 s each on 16 vCPUs (AMD EPYC, Intel Xeon).", "RPBE single point on a slab in our DFT code, with a search for lower electronic states, 2 runs (64 to 70 atoms): 22 to 68 s each on 16 vCPUs (Intel Xeon).", "searches for saddles and their ends with a learned potential, and not DFT (70 atoms): 18 s on one shared H100.", "rev-vdW-DF2 force constants of an adsorbate by finite differences in our DFT code (70 atoms): 617 s on 16 vCPUs (Intel Xeon)."]}